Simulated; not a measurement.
{"material": "amorphous Al₅₂Hf₄₈ oxynitride with 44% N", "family": "amorphous high-κ oxides", "design": {"base": "Al", "second": "Hf", "second_percent": 48, "third": null, "third_percent": 0, "fourth": null, "fourth_percent": 0, "nitrogen": 44}, "nominal_atomic_percent": {"Al": 21.43, "Hf": 19.78, "N": 25.86, "O": 32.92}, "method": "One cell of this glass, which learned potentials quenched from the melt and DFT then relaxed. One cell's values scatter about the glass's. Springs kept the hot anions from pairing. So fast a quench leaves more disorder than a real glass has, and the composition may really crystallise or unmix. VASP then calculated the cells in r²SCAN+rVV10 at one k-point, without spin. A cell counts as relaxed if no force is over 0.15 eV/Å. A learned potential proposes how the ions follow a strain or a field, and directions in which it slides are pinned. That can leave one cell's modulus a fifth too high. The moduli are Voigt's averages, an upper bound. Neighbours are counted within 1.32 times the cation's usual distance to its three nearest anions, and their means are over the cations. The mean bond length averages each kind of bond's median. The formation energy is from the elements' crystals and molecules, whose runs had their own cutoff and k-meshes, with no correction. The electrons' responses are plain r²SCAN's. The spectrum is of independent electrons on a finer mesh, with the empty bands raised by HSE06's shift. Tauc's line is fitted where α is 30,000 to 200,000 per cm, and no gap is given where it ends well below the cells' lowest transitions. The index is at 633 nm, from ε∞ in a finite field, with that spectrum's dispersion.", "check_against_measurements": {"summary": "Against measurements on dense films and bulk glasses of oxides and oxynitrides, this method's mean error, and its root-mean-square error in a change, were: density 1% low and 5% (45 cases); Young's modulus 18% low and 21% (29 cases); index 1% high and 3% (34 cases); dielectric constant κ 3% low and 37% (76 cases); Tauc gap 13% low and 23% (31 cases, and 1 with no value). Over amorphous materials of all sorts, they were 1% high and 2% for 50 bond lengths, and 1% high and 13% for 53 coordination numbers. No formation energy or thermal conductivity was compared.", "properties": {"density": {"bar": "met", "least_change_taken_as_resolved": "12%"}, "Young's modulus": {"bar": "missed, with an error in a change of 21% (23% among films), against a bar of 11% and 64% for predicting no change", "least_change_taken_as_resolved": "26%"}, "refractive index": {"bar": "missed, with an error in a change of 4.1% among films, against a bar of 3.5% and 19% for predicting no change", "least_change_taken_as_resolved": "7%"}, "dielectric constant κ": {"bar": "missed, with an error in a change of 37% (45% among films), against a bar of 15% and 90% for predicting no change", "least_change_taken_as_resolved": "57%"}, "Tauc gap": {"bar": "missed, with an error in a change of 23%, against a bar of 9% and 39% for predicting no change", "least_change_taken_as_resolved": "26%"}, "mean bond length": {"bar": "missed, with an error in a change of 2.7% among films, against a bar of 2% and 22% for predicting no change", "least_change_taken_as_resolved": "4%"}, "mean coordination number": {"bar": "missed, with an error in a change of 13% (15% among films), against a bar of 10% and 69% for predicting no change", "least_change_taken_as_resolved": "17%"}}}, "atoms_in_the_cell": {"Al": 21, "Hf": 19, "N": 25, "O": 32}, "density_g_per_cm3": 6.708, "youngs_modulus_gpa": 165.628, "mean_coordination": 4.975, "mean_bond_length_angstrom": 2.01, "formation_energy_ev_per_atom": -2.528, "static_dielectric_constant": 14.561, "refractive_index": 2.147, "tauc_gap_ev": 3.721, "bulk_modulus_gpa": 136.602, "shear_modulus_gpa": 63.805, "electronic_dielectric_constant": 4.402, "hse06_gap_between_levels_at_gamma_ev": 3.708, "failures": [], "structure_from_the_learned_potential": {"cubic_cell_side_angstrom": 10.611, "positions_angstrom": {"Al": [[3.549, 9.977, 8.914], [9.828, 2.336, 8.86], [1.147, 4.8, 3.167], [7.932, 3.355, 6.472], [9.95, 8.524, 6.578], [6.524, 5.616, 1.716], [9.839, 0.81, 6.47], [8.754, 9.56, 0.93], [5.098, 3.081, 2.608], [5.801, 9.784, 0.439], [9.889, 2.546, 4.095], [2.399, 2.324, 8.203], [0.828, 10.238, 8.954], [4.92, 7.236, 9.128], [1.585, 4.493, 6.952], [7.319, 6.895, 6.704], [7.286, 4.079, 3.95], [0.641, 2.826, 1.207], [4.099, 5.162, 3.918], [4.538, 4.219, 10.14], [9.712, 10.22, 3.866]], "Hf": [[7.094, 10.416, 6.097], [1.44, 7.947, 3.756], [4.951, 1.896, 5.759], [1.82, 7.228, 8.127], [7.353, 4.82, 8.965], [1.394, 9.933, 1.225], [4.403, 7.899, 5.997], [7.143, 8.169, 3.797], [0.221, 4.804, 9.485], [4.232, 10.186, 3.452], [9.625, 5.985, 1.554], [2.109, 2.473, 4.767], [4.776, 4.726, 6.985], [7.078, 0.765, 2.584], [9.714, 7.652, 9.391], [6.315, 1.695, 8.983], [3.541, 1.539, 0.616], [9.925, 5.699, 5.461], [2.35, 6.231, 0.821]], "N": [[4.434, 5.999, 5.417], [0.313, 5.84, 7.43], [8.912, 3.886, 4.852], [6.371, 8.425, 5.77], [1.012, 6.772, 9.922], [4.76, 0.381, 9.972], [8.104, 2.892, 8.462], [0.618, 9.672, 3.149], [6.09, 0.417, 4.506], [3.193, 2.966, 6.587], [5.526, 3.538, 8.725], [9.23, 9.886, 5.628], [0.763, 2.991, 3.078], [5.766, 0.802, 7.285], [9.054, 5.668, 9.89], [1.523, 1.312, 0.778], [0.756, 3.218, 8.102], [6.191, 3.562, 5.643], [0.407, 8.734, 8.012], [10.595, 6.207, 3.342], [0.852, 4.788, 1.041], [5.975, 6.253, 7.937], [7.421, 0.152, 0.538], [3.756, 8.305, 8.003], [3.329, 8.616, 4.433]], "O": [[8.296, 1.579, 6.22], [8.961, 7.784, 0.793], [3.316, 10.212, 1.701], [3.82, 3.359, 3.89], [8.158, 5.217, 6.984], [2.932, 5.44, 7.681], [8.087, 5.067, 2.363], [3.899, 5.971, 10.145], [1.28, 4.529, 5.158], [5.863, 9.572, 2.334], [0.352, 7.621, 5.465], [6.878, 2.754, 2.833], [5.667, 8.26, 10.275], [8.212, 6.836, 4.979], [4.937, 1.365, 2.22], [3.345, 0.932, 4.693], [6.344, 7.137, 2.454], [2.171, 9.447, 9.953], [3.15, 2.963, 9.673], [10.07, 2.945, 10.489], [2.314, 0.551, 8.208], [10.155, 0.717, 8.218], [8.437, 9.451, 2.807], [9.038, 1.194, 3.333], [8.573, 7.862, 7.618], [4.236, 3.504, 1.135], [2.742, 5.644, 2.897], [10.234, 9.696, 10.489], [5.631, 4.809, 3.043], [6.231, 5.028, 0.13], [0.306, 1.645, 5.367], [1.923, 7.886, 1.72]]}}, "structure_relaxed_by_dft": {"cubic_cell_side_angstrom": 10.607, "positions_angstrom": {"Al": [[3.548, 9.969, 8.921], [9.821, 2.329, 8.852], [1.138, 4.79, 3.155], [7.927, 3.346, 6.461], [9.944, 8.506, 6.573], [6.52, 5.611, 1.7], [9.844, 0.788, 6.465], [8.743, 9.556, 0.928], [5.096, 3.089, 2.605], [5.79, 9.78, 0.456], [9.885, 2.532, 4.101], [2.389, 2.329, 8.203], [0.827, 10.231, 8.957], [4.934, 7.239, 9.129], [1.578, 4.507, 6.957], [7.312, 6.9, 6.684], [7.276, 4.1, 3.954], [0.63, 2.814, 1.21], [4.098, 5.166, 3.906], [4.524, 4.22, 10.131], [9.713, 10.21, 3.856]], "Hf": [[7.099, 10.417, 6.088], [1.447, 7.914, 3.756], [4.942, 1.907, 5.746], [1.839, 7.252, 8.173], [7.355, 4.82, 8.953], [1.402, 9.908, 1.222], [4.414, 7.889, 6.007], [7.137, 8.168, 3.777], [0.213, 4.788, 9.495], [4.213, 10.175, 3.452], [9.612, 5.988, 1.555], [2.092, 2.477, 4.773], [4.766, 4.732, 6.978], [7.069, 0.785, 2.582], [9.702, 7.65, 9.388], [6.325, 1.694, 8.992], [3.539, 1.547, 0.613], [9.904, 5.684, 5.478], [2.351, 6.221, 0.827]], "N": [[4.459, 5.999, 5.407], [0.317, 5.852, 7.464], [8.909, 3.878, 4.845], [6.372, 8.426, 5.755], [0.997, 6.771, 9.952], [4.762, 0.384, 9.968], [8.106, 2.894, 8.442], [0.627, 9.645, 3.142], [6.079, 0.43, 4.507], [3.193, 2.98, 6.595], [5.529, 3.534, 8.728], [9.231, 9.869, 5.614], [0.767, 2.978, 3.087], [5.79, 0.821, 7.277], [9.044, 5.671, 9.898], [1.52, 1.298, 0.765], [0.746, 3.219, 8.092], [6.192, 3.57, 5.636], [0.411, 8.731, 8.002], [10.581, 6.195, 3.337], [0.859, 4.764, 1.054], [5.979, 6.259, 7.927], [7.41, 0.163, 0.535], [3.78, 8.312, 8.011], [3.334, 8.605, 4.454]], "O": [[8.317, 1.581, 6.21], [8.938, 7.779, 0.788], [3.326, 10.217, 1.686], [3.83, 3.359, 3.897], [8.164, 5.216, 6.977], [2.929, 5.471, 7.645], [8.079, 5.058, 2.355], [3.884, 5.976, 10.118], [1.26, 4.525, 5.166], [5.863, 9.575, 2.349], [0.345, 7.604, 5.453], [6.87, 2.767, 2.835], [5.675, 8.253, 10.29], [8.197, 6.824, 4.962], [4.938, 1.374, 2.216], [3.343, 0.945, 4.678], [6.35, 7.137, 2.427], [2.168, 9.402, 9.936], [3.146, 2.979, 9.667], [10.057, 2.932, 10.485], [2.313, 0.553, 8.228], [10.15, 0.708, 8.215], [8.437, 9.444, 2.801], [9.03, 1.188, 3.332], [8.567, 7.855, 7.606], [4.235, 3.512, 1.132], [2.727, 5.655, 2.913], [10.231, 9.683, 10.49], [5.624, 4.817, 3.031], [6.219, 5.026, 0.116], [0.313, 1.622, 5.362], [1.948, 7.883, 1.73]]}}, "run_times": ["melt and quench on the learned potential PET-MAD-S 1.6 (with VASP's single points, to correct its pressure), 6 runs (97 to 102 atoms): 6,991 to 7,451 s each on 4 vCPUs (AMD EPYC).", "r²SCAN+rVV10 relaxation in VASP, 6 runs (97 to 102 atoms): 230 to 717 s each on 16 vCPUs (AMD EPYC, Intel Xeon).", "r²SCAN response to a field in VASP, 4 runs (97 to 102 atoms): 1,043 to 2,959 s each on 16 vCPUs (AMD EPYC).", "r²SCAN+rVV10 force constants in VASP, 4 runs (97 to 102 atoms): 473 to 1,341 s each on 16 vCPUs (AMD EPYC, Intel Xeon).", "r²SCAN+rVV10 elastic constants in VASP, 6 runs (97 to 102 atoms): 866 to 1,404 s each on 16 vCPUs (AMD EPYC).", "HSE06 levels in VASP, 4 runs (97 to 102 atoms): 137 to 273 s each on 16 vCPUs (AMD EPYC).", "r²SCAN optical spectrum in VASP, 4 runs (97 to 102 atoms): 543 to 870 s each on 16 vCPUs (AMD EPYC)."]}